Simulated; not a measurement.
{"formula": "Rb2Cd2O3", "space_group": "P2_1/c", "property": "effective masses", "method": {"name": "r²SCAN without spin–orbit coupling or phonons, as the bare bands' conductivity masses, averaged over each edge's carriers at 300 K", "program": "The DFT code and BoltzTraP2 26.3.1"}, "notes": ["A carrier's mass is the harmonic mean over directions.", "The distance to the next band is the least at one k-point, among the states within 0.1 eV of the edge.", "The remaining notes are on the crystal's structure and ground state.", "The gap of an oxide of Zn, Cd, In or tetravalent Sn in r²SCAN is often half the real one."], "caution": "Some of these results are doubtful; see the notes after them.", "structure": {"cell": {"a": 6.469, "b": 6.806, "c": 6.854, "beta": 115.72}, "sites": [["Rb", "4e", 0.1828, 0.1434, 0.4255], ["Cd", "4e", 0.3325, 0.6208, 0.5715], ["O", "2a", 0, 0, 0], ["O", "4e", 0.404, 0.6223, 0.2818]], "relaxed_in": "r²SCAN", "starting_structure": "a calculated one from the Materials Project"}, "values": {"electron_mass_mₑ": 0.23, "electron_masses_by_direction_mₑ": {"at 3° from the normal to the ab plane": 0.26, "across that direction": 0.22}, "electron_density_of_states_mass_mₑ": 0.23, "effective_density_of_conduction_states_at_300_K_per_cm3": 2.7e+18, "conduction_bottom_at": "Γ", "distance_to_the_next_conduction_band_eV": 3.54, "hole_mass_mₑ": 1.4, "hole_masses_by_direction_mₑ": {"at 8° from the normal to the bc plane": 0.69, "along b": 2.2, "at 8° from c": 6.2}, "hole_density_of_states_mass_mₑ": 2.1, "effective_density_of_valence_states_at_300_K_per_cm3": 7.6e+19, "valence_top_at": "Γ", "distance_to_the_next_valence_band_eV": 0.02}, "ground_state": {"method": "r²SCAN", "program": "dft", "energy_above_hull_meV_per_atom": 0, "magnetic_order": "none"}, "notes_on_the_results": {"notes": ["The gap of these bands, 1.09 eV, is well under HSE06's with spin–orbit coupling, 1.95, so a light band's mass is probably too light."], "on_the_method": {"known_error": "These bands' gap is far from HSE06's, which our tests don't cover, and a light band's mass can then be off by a factor of two or more."}}, "run_times": {"this_property": ["r²SCAN single point with band energies, 6 runs (14 atoms, 32 k-points): from 9 s (bands at 64 k-points) to 24 s (bands at 320 k-points) on 16 vCPUs, summing to 83 s.", "BoltzTraP2, band interpolation and Boltzmann transport (14 atoms, 7 bands, 758 irreducible k-points): 32 s on 4 vCPUs (AMD EPYC).", "Together these used 24 vCPU-minutes."]}}